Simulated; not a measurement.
{"fragment": "I", "formula": "I", "face": "tetragonal MoSi₂(110)", "about": "Part of a network of reactions for the thermal atomic layer deposition of MoSi2 on itself. The slab was cut from the crystal at rev-vdW-DF2's lattice (a = 3.215, c = 7.867 Å), and is 6.8 Å thick, with its lowest 50% of atoms held and Mo and Si outermost. In rev-vdW-DF2 its surface energy is 8% above that of the lowest face that was tried, (112), at chemical potentials midway between those of the film's equilibria with its two neighbouring solids. In rev-vdW-DF2's tests of this slab with Cl, CO and an adatom, a finer k-mesh than the energies' moved an energy of adsorption by up to 0.005 eV (0.2%), a wider cell (where the site was the same) by 0.007 eV (0.3%), and more held layers by 0.04 eV (2.1%), where the percentages are of those energies' mean size. The film is taken to be this form of the crystal, though it may grow in another, or be amorphous.", "method": "Plane-wave PAW DFT. rev-vdW-DF2 made the structures and vibrations, from starts that learned potentials proposed, and r²SCAN+rVV10, optB88-vdW and RPBE are single points on those structures. optB88-vdW is close kin to rev-vdW-DF2, so their agreement shows little, and RPBE has no dispersion, so it binds large fragments too weakly. A star marks what is adsorbed. Each fragment is alone in its cell on a clean face, where a film that grows is crowded and rough. Energies are electronic, with no zero-point energy unless they say so. The slab is Mo28Si56, with its lowest 42 atoms held, in a cell of 1.25 nm² by 22.5 Å, with a dipole correction. Its k-mesh is 2×2 shifted for structures and 3×3 for energies, which are extrapolated from a Gaussian smearing of 0.2 eV. Each energy had a search for lower electronic states. rev-vdW-DF2's also tested for a magnet, and the other methods have spin only where it found one. Free molecules and solids were relaxed in rev-vdW-DF2 too, in cells and meshes of their own, and each method has one cutoff for them and the slab. Atoms count as bonded within 1.22 times the sum of their covalent radii plus 0.1 Å, and hollows of different stacking aren't told apart. Wavenumbers are with the slab held still, so by the reduced mass the stretch of a bond to one of its atoms is too low, by up to about half where that atom is much the lighter.", "search": "The learned potential PET-MAD relaxed 32 starts, which were made by docking it at random sites. Another learned potential relaxed 48 more starts. DFT relaxed 1 of the proposed structures.", "known_errors": ["Against 9 binding energies of H, O and small molecules on Ru, Rh and Ir, derived from measurements, the mean absolute error was 0.33 eV (29% of the mean size) in rev-vdW-DF2, 0.49 (43%) in r²SCAN+rVV10, 0.33 (29%) in optB88-vdW and 0.29 (25%) in RPBE. In rev-vdW-DF2, all of them were too strong. RPBE's error is mostly that of NH₃ and two alkanes, which it binds too weakly or not at all. In rev-vdW-DF2, 7 differences between them of over 0.2 eV (0.61 on average) were 25% off, and 100% had the right sign. So rev-vdW-DF2 missed our pass mark (0.2 eV and 25%, with differences under 50% off and 85% right in sign). Trends between faces are barely tested. No measured case had a halogen, a precursor or a large ligand, or was on Mo or a compound.", "A random 75 early fragments were searched again, about three times as hard and from another seed. In rev-vdW-DF2 that found a state over 0.1 eV lower (3% of a mean formation energy) in 6 of them, by at most 0.8 eV. The larger ones among them had had about 50 to 65 starts on PET-MAD, where later ones have 112."], "adsorption_energy_eV": {"reaction": "I(g) → I*", "unpaired_electrons_in_the_gas": 1, "rev-vdW-DF2": -2.89, "r²SCAN+rVV10": -2.9, "optB88-vdW": -2.9, "RPBE": -2.34, "range": "0.56 eV, 20% of their mean size (0.01 eV without RPBE)", "signs": "agree"}, "formation_energy_eV": {"reaction": "HI(g) → I* + 0.5 H2(g)", "rev-vdW-DF2": -1.76, "r²SCAN+rVV10": -1.81, "optB88-vdW": -1.82, "RPBE": -1.3, "range": "0.52 eV, 31% of their mean size (0.06 eV without RPBE)", "signs": "agree"}, "desorption": {"about": "Whole, by detailed balance with an ideal gas, assuming that every collision sticks with no barrier, on 15 sites a nm². It may react sooner. The adsorbate's atoms vibrate harmonically on a rigid slab, with imaginary modes and those under 50 cm⁻¹ raised to that, which understates the entropy of what is loosely bound.", "°C": [200, 300, 400], "rev-vdW-DF2_zero_point_change_on_adsorbing_eV": 0.01, "free_energy_of_adsorption_at_10_Pa_eV": {"rev-vdW-DF2": [-1.9, -1.7, -1.5], "r²SCAN+rVV10": [-1.91, -1.71, -1.51], "optB88-vdW": [-1.91, -1.71, -1.51], "RPBE": [-1.35, -1.15, -0.95]}, "log10_rate_constant_per_s": {"rev-vdW-DF2": [-16.4, -11.1, -7.4], "r²SCAN+rVV10": [-16.5, -11.2, -7.5], "optB88-vdW": [-16.5, -11.2, -7.5], "RPBE": [-10.6, -6.3, -3.3], "range": [5.9, 4.9, 4.2], "range_without_RPBE": [0.1, 0.1, 0.1]}}, "in_rev-vdW-DF2": {"bonded": "I to 1 Mo", "bonds_to_the_slab_Å": {"I1–Mo(s)": [2.77]}, "bader_charge_e": -0.43, "work_function_eV": {"clean": 4.45, "with_it": 4.88}, "d_band_centre_of_the_bonded_atoms_when_clean_eV": -0.11, "largest_move_of_a_slab_atom_Å": 0.09, "wavenumbers_cm-1": "26 30 121", "structure_Å": "I1 0.00 0.00 2.75; Mo(s) 0.00 -0.01 -0.01"}, "run_times": ["a search for a fragment's poses with the learned potential PET-MAD (85 atoms): 65 s on 16 vCPUs (AMD EPYC).", "relaxations with a learned potential, and not DFT (85 atoms): 5 s on one shared H100.", "rev-vdW-DF2 relaxation of a slab, 2 runs (84 to 85 atoms): 23 to 71 s each on 16 vCPUs (AMD EPYC).", "rev-vdW-DF2 single point on a slab, with a search for lower electronic states, 3 runs (84 to 85 atoms): 35 to 324 s each on 16 vCPUs (AMD EPYC, Intel Xeon).", "r²SCAN+rVV10 single point on a slab, with a search for lower electronic states, 2 runs (84 to 85 atoms): 117 to 251 s each on 16 vCPUs (AMD EPYC, Intel Xeon).", "optB88-vdW single point on a slab, with a search for lower electronic states, 2 runs (84 to 85 atoms): 63 to 85 s each on 16 vCPUs (Intel Xeon).", "RPBE single point on a slab, with a search for lower electronic states, 2 runs (84 to 85 atoms): 56 to 101 s each on 16 vCPUs (Intel Xeon).", "rev-vdW-DF2 force constants of an adsorbate by finite differences in the DFT code (85 atoms): 128 s on 16 vCPUs (Intel Xeon)."]}